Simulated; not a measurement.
{"formula": "CaYS2", "space_group": "P4/mmm", "property": "relaxed structure and formation energy", "method": {"name": "r²SCAN", "program": "dft", "known_error": "On compounds other than oxides and halides in our tests, it missed measured formation enthalpies by 0.06 eV per atom and volumes by 1.6% on average. Its competing phases and elements may have used any of our builds. Put on one zero, their energies agreed within 0.13 meV per atom in nine of ten, but about one magnetic run in fifty ended in another state."}, "notes": ["A learned potential took the relaxation's first steps, and DFT finished it. No distortion of lower symmetry was looked for, except any that an order of spins or orbitals brings, so the crystal may be unstable against one.", "The hull is built from a list of measured and predicted phases of these elements, in the same method. Most of those were relaxed by a learned potential and then loosely by DFT, which in a few left the potential's cell as it was.", "In our tests the cohesive energies of 22 transition metals missed by 0.4 eV per atom on average, and a compound carries its elements' errors in proportion.", "The states at the Fermi level are averaged over about 0.1 eV.", "A label such as S1 counts that element's sites, in the structure's order.", "The formation energy is relative to fcc Ca, hcp Y (ferromagnetic in r²SCAN, unlike the real metal; the moments lower that metal by about 40 meV per Y atom) and orthorhombic S₈."], "structure": {"cell": {"a": 3.948, "c": 5.588}, "sites": [["Ca", "1a", 0, 0, 0], ["Y", "1d", 0.5, 0.5, 0.5], ["S", "1b", 0, 0, 0.5], ["S", "1c", 0.5, 0.5, 0]], "relaxed_in": "r²SCAN", "before_relaxation": {"source": "a calculated one, made by putting other elements into a structure from the Materials Project or the Crystallography Open Database and relaxing it with the learned potential PET-OMat", "space_group": "P4/mmm", "cell": {"a": 3.954, "c": 5.599}, "sites": [["Ca", "1a", 0, 0, 0], ["Y", "1d", 0.5, 0.5, 0.5], ["S", "1b", 0, 0, 0.5], ["S", "1c", 0.5, 0.5, 0]]}}, "values": {"formation_energy_eV_per_atom": -2.345, "energy_above_hull_meV_per_atom": 20, "cohesive_energy_eV_per_atom": 5.37, "band_gap_eV": 0.0, "states_at_fermi_level_per_eV_per_atom": 0.28, "unenhanced_sommerfeld_coefficient_mJ_per_K2_per_mol_of_atoms": 0.67, "density_g_per_cm3": 3.68, "volume_Å3_per_atom": 21.77, "magnetic_order": "none", "dimensions_of_bonding": 3, "is_polar": false, "nearest_neighbours_Å": {"Ca–S": 2.79, "Y–S": 2.79}, "neighbours": {"Ca": "6 S at 2.79 Å [CaS₆ octahedron]", "Y": "6 S at 2.79 Å [YS₆ octahedron]", "S1": "4 Y at 2.79 Å and 2 Ca at 2.79 Å", "S2": "4 Ca at 2.79 Å and 2 Y at 2.79 Å"}, "shortest_distances_of_other_pairs_Å": {"Ca–Ca": 3.95, "Y–Y": 3.95, "Ca–Y": 3.95}, "lowest_mixture_of_other_formulas": [{"formula": "CaY2S3", "space_group": "P-3m1", "share_of_atoms": 0.75, "formation_energy_eV_per_atom": -2.333, "structure_is_by_analogy": true}, {"formula": "CaS", "space_group": "Fm-3m", "share_of_atoms": 0.25, "formation_energy_eV_per_atom": -2.461, "structure_is_from": "the Materials Project"}], "energy_above_that_mixture_meV_per_atom": 20}, "notes_on_the_results": {"notes": ["Through its 6 S, Ca shares edges with 4 Ca and 8 Y, and corners with 6 Ca (Ca–S–Ca 180°). Through its 6 S, Y shares edges with 8 Ca and 4 Y, and corners with 6 Y (Y–S–Y 180°).", "Another structure of this formula, one from Alexandria in space group R-3m, lies 1 meV per atom below the crystal, which counts as a tie, and has nearly the same volume.", "No lower state came from starting with parallel spins."]}, "run_times": {"relaxation_and_ground_state": ["The learned potential PET-MAD, first guess at the structure, which DFT may not use (4 atoms): 10 s on 4 vCPUs (Intel Xeon).", "r²SCAN single point, 4 runs (4 atoms): from 3 s (392 k-points, light settings) to 9 s (392 k-points, spin-polarised, light settings) on 4 vCPUs (AMD EPYC), summing to 26 s.", "r²SCAN relaxation (4 atoms, 490 k-points, 4 steps): 8 s on 4 vCPUs (AMD EPYC).", "r²SCAN relaxation (4 atoms, 2,304 k-points, 4 steps): 7 s on 16 vCPUs (AMD EPYC).", "r²SCAN single point with band energies (4 atoms, 490 k-points, bands at 224 k-points): 7 s on 4 vCPUs (AMD EPYC).", "Together these used 5.3 vCPU-minutes."]}}